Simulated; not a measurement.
{"formula": "MgScMoO4", "space_group": "Imma", "property": "lattice thermal conductivity", "of": {"temperature_K": 300}, "method": {"name": "the phonons' Boltzmann equation with three-phonon, four-phonon and isotope scattering but none by spins, and wave-like tunnelling between branches, on forces from r²SCAN+U", "program": "The DFT code, phono3py 4.13 and FourPhonon 1.3, with our own scripts for the force constants", "known_error": "In our test of r²SCAN near 300 K on 44 crystals that are bonded in three dimensions, it lay typically 13% above single crystals' measured values and 50% above polycrystals', and one in ten was off by a factor of 2. None of those was a metal or a magnet, or held hydrogen."}, "notes": ["The conductivity is a mean over directions, for the perfect lattice as it is at 0 K, whether or not that survives to this temperature.", "The force constants were fitted to the forces in 50 randomly displaced supercells, with Born charges found by perturbation theory with PBEsol+U, on the crystal as relaxed in that, with a U of 4.38 eV on Mo.", "The forces are those of the antiferromagnetic state that was calculated, at 0 K. Heat that the spins carry is left out, and so is their scattering of phonons. That scattering would lower the lattice's part, above all where the spins are disordered. In our test at 300 K, MnF₂, MnO and MnTe, and NiO and Fe₂O₃ with a U, came out at 0.7 to 1.4 times their measured conductivities, but Cr₂O₃ at 3.4 times.", "The strongest bonds set the cubic forces' share, which says little of a loosely held atom.", "The carriers' medians are weighted by the heat that each mode carries, and that of the free path needn't be the product of the other two. These medians follow whichever modes still carry the heat, so more scattering can raise them.", "Branches are counted from the lowest at each wavevector.", "The phonons' mesh has 630 wavevectors, and a listed mode's share of the heat is that of all its equivalent wavevectors together. The modes nearest Γ also stand for the longer waves that the mesh misses, so their shares, and those of the lowest frequencies, depend on the mesh.", "Tunnelling between branches is in the conductivity, and is left out of the shares of the heat and of the medians.", "The grains' walls are taken to scatter every phonon. The values by axis within one grain include tunnelling.", "The crystal is taken as perfectly ordered, and any mixing of its elements on one kind of site, as in a solid solution, would usually lower the conductivity, and greatly if their masses differ widely.", "An element's sites are numbered in the order in which the structure lists them.", "The heat capacity and the diffusivity too are the vibrations' alone.", "Wavevectors q are in the reciprocal axes of the conventional cell.", "The remaining notes are on the crystal's structure and ground state.", "The gap in r²SCAN+U may be too narrow, but a U on Mo or W can also open a gap in a crystal that is really a metal.", "r²SCAN+U can choose the wrong magnetic order, or give one to a crystal that really has none."], "caution": "The crystal's structure or ground state is in some doubt; see the notes after the results.", "values": {"conductivity_W_per_m_K": 31, "conductivity_by_axis_W_per_m_K": {"a": 31, "b": 30, "c": 32}, "isotopically_pure_conductivity_W_per_m_K": 33, "conductivity_in_100_nm_grains_W_per_m_K": 12, "conductivity_by_axis_within_one_100_nm_grain_W_per_m_K": {"a": 12, "b": 12, "c": 12}, "frequency_below_which_heat_is_carried_in_100_nm_grains_cm-1": {"50%": 107, "90%": 278}, "percent_of_heat_by_the_lowest_three_branches_in_100_nm_grains": 71, "lattice_thermal_diffusivity_mm2_per_s": 12, "isochoric_heat_capacity_MJ_per_m3_K": 2.62, "heat_carriers": {"median_free_path_nm": 210, "median_speed_km_per_s": 3.7, "median_lifetime_ps": 46, "percent_of_heat_capacity_that_carries_half_the_heat": 0.69}, "frequency_below_which_heat_is_carried_cm-1": {"50%": 72, "90%": 158}, "percent_of_heat_by_frequency_cm-1": {"0 to 25": 4, "25 to 50": 24, "50 to 75": 24, "75 to 100": 20, "100 to 125": 12, "125 to 150": 4, "150 to 175": 3, "175 to 200": 2, "200 to 225": 1, "225 to 250": 1, "over 250": 4}, "percent_of_heat_by_branch": {"1": 28, "2": 38, "3": 22, "4": 1, "5": 1, "6": 1, "7 to 42": 8}, "modes_that_carry_the_most_heat": [{"branch": 2, "at": "q = (0, 1/9, 0)", "equivalent_wavevectors": 2, "frequency_cm-1": 24, "speed_km_per_s": 3.9, "lifetime_ps": 570, "percent_of_heat": 3.3}, {"branch": 1, "at": "q = (0, 0, 1/5)", "equivalent_wavevectors": 2, "frequency_cm-1": 29, "speed_km_per_s": 3.9, "lifetime_ps": 390, "percent_of_heat": 2.9}, {"branch": 3, "at": "q = (1/7, 0, 0)", "equivalent_wavevectors": 2, "frequency_cm-1": 59, "speed_km_per_s": 7.4, "lifetime_ps": 89, "percent_of_heat": 2.5}, {"branch": 2, "at": "q = (1/7, 1/9, 0)", "equivalent_wavevectors": 4, "frequency_cm-1": 39, "speed_km_per_s": 4.0, "lifetime_ps": 200, "percent_of_heat": 2.5}, {"branch": 3, "at": "q = (1/7, 1/9, 1/5)", "equivalent_wavevectors": 8, "frequency_cm-1": 90, "speed_km_per_s": 6.8, "lifetime_ps": 36, "percent_of_heat": 2.4}, {"branch": 3, "at": "q = (1/7, 0, 1/5)", "equivalent_wavevectors": 4, "frequency_cm-1": 82, "speed_km_per_s": 7.3, "lifetime_ps": 53, "percent_of_heat": 2.4}, {"branch": 2, "at": "q = (1/7, 0, 0)", "equivalent_wavevectors": 2, "frequency_cm-1": 31, "speed_km_per_s": 4.1, "lifetime_ps": 270, "percent_of_heat": 2.3}, {"branch": 2, "at": "q = (0, 0, 1/5)", "equivalent_wavevectors": 2, "frequency_cm-1": 31, "speed_km_per_s": 4.1, "lifetime_ps": 260, "percent_of_heat": 2.2}], "heat_capacity_weighted_anharmonic_linewidth_percent_of_frequency": 0.72, "cubic_forces_at_classical_thermal_displacements_percent_of_harmonic": 16, "four_phonon_percent_of_heat_carrying_phonons_scattering": 3, "tunnelling_percent_of_conductivity": 1}, "structure": {"cell": {"a": 6.264, "b": 6.068, "c": 8.817}, "sites": [["Mg", "4e", 0, 0.25, 0.625], ["Sc", "4c", 0.25, 0.25, 0.25], ["Mo", "4a", 0, 0, 0], ["O", "8h", 0, 0.0165, 0.2424], ["O", "8i", 0.2418, 0.25, 0.0098]], "relaxed_in": "r²SCAN+U (U = 2.7 eV on Mo)", "starting_structure": "a calculated one from the Alexandria database"}, "ground_state": {"method": "r²SCAN+U", "program": "dft", "energy_above_hull_meV_per_atom": 13, "magnetic_order": "antiferromagnetic"}, "notes_on_the_results": {"notes": ["The conductivity would be 4% higher without four-phonon scattering, and unchanged in the relaxation-time approximation.", "Our own correction for the longest sound waves, which phono3py's mesh samples poorly, gives 15% of the conductivity.", "By the fitted force constants, the lowest optical mode at Γ is 147 cm⁻¹, with 66% of its kinetic energy on Mo, 19% on Sc and 15% on O (13% on O1); and the lowest mode of the waves that double the cell, at q = (1/2, 0, 1/2), is 92 cm⁻¹, moving the atoms mostly along b, with 62% of its kinetic energy on Mo, 24% on O (17% on O2) and 11% on Sc. A mode can be low because its atoms are heavy, so these shares needn't show which atom is held most loosely.", "A separate calculation of its harmonic spectrum, by frozen waves, found no imaginary mode at its own wavevectors.", "The remaining notes are on the crystal's structure and ground state.", "A U works against bonds between atoms of Mo or W, and favours moments in their place. In this crystal, atoms of Mo or W have moments, and their polyhedra share edges or faces. Not all such neighbours really bond. But if these do, their moments, their couplings and the gap may be false, and a form with shorter bonds may be more stable. An oxide may also seem much more stable than it is: of 36 with such moments, the U lowered the energy above the hull in 28, and by over 100 meV per atom in 11."]}, "run_times": {"this_property": ["Drawing of randomly displaced supercells: 3 s on 4 vCPUs (Intel Xeon).", "r²SCAN+U single point, 54 runs (spin-polarised): from 19 s (112 atoms, 2 k-points) to 76 s (140 atoms, 4 k-points) on 16 vCPUs (AMD EPYC), summing to 35 min.", "PBEsol+U single point (28 atoms, 36 k-points, spin-polarised): 19 s on 4 vCPUs (AMD EPYC).", "PBEsol+U single point (28 atoms, 120 k-points, spin-polarised): 12 s on 16 vCPUs (AMD EPYC).", "PBEsol+U relaxation (28 atoms, 36 k-points, spin-polarised, 6 steps): 16 s on 16 vCPUs (AMD EPYC).", "PBEsol+U single point with band energies, 3 runs (28 atoms, 120 k-points, spin-polarised): from 18 s (bands at 16 k-points) to 30 s (bands at 67 k-points) on 16 vCPUs (AMD EPYC), summing to 66 s.", "PBEsol+U DFPT permittivity and Born charges with their ground state (28 atoms, 36 k-points, further k-points of its own for the field's response, spin-polarised): 52 s on 16 vCPUs (AMD EPYC).", "phono3py and FourPhonon, phonon Boltzmann transport with three-phonon scattering and randomly sampled four-phonon processes, after a fit of force constants to given forces (14 atoms, 630 three-phonon q-points): 4.0 min on 16 vCPUs (AMD EPYC).", "Together these used 11 vCPU-hours."]}}